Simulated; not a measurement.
{"formula": "TaNiP2", "space_group": "Pnma", "property": "Seebeck coefficient against doping and temperature", "of": {"carriers": "electrons"}, "method": {"name": "Boltzmann equation at a constant relaxation time, on HSE06's bands with spin–orbit coupling, as our own script fitted them to its levels and r²SCAN's", "program": "The DFT code and BoltzTraP2 26.3.1", "known_error": "In our tests on five undoped semimetals at 300 K, it had the wrong sign in two, and missed the measured coefficients by 8 to 79 μV/K, while it gave another, Fe₂VAl, a false gap of about 1 eV. In later tests with the DFT code on ScAs and WSi₂, whose bands overlap by over 1 eV, it had the right signs, and missed their small coefficients by up to 7 μV/K. Our only test on a doped crystal whose bands overlap by over 0.1 eV in r²SCAN was Cu₃SbSe₄, which is really a semiconductor, and there it missed measured coefficients by up to 370 μV/K."}, "notes": ["BoltzTraP2 interpolated the bands from 734 k-points that symmetry leaves distinct, and misses further points near the edges by about 13 meV.", "Each mass is that of one parabolic band with as many electrons and the same conductivity or Seebeck coefficient. Those are of the electrons alone, and count the undoped crystal's own among them.", "The values without an axis are for grains of all orientations side by side.", "While one sign of carrier conducts, the coefficient depends on how the relaxation time changes with energy, and not on its length. The second set of values has scattering in proportion to the density of states, which in doped crystals missed measurements by more, nearly always falling short, and sometimes had the wrong sign. Among undoped semimetals it had the measured sign in CoSi, NbP, NbAs, TaAs and ScAs, but on r²SCAN's bands not in Fe₂VAl.", "Doping only moves the Fermi level in the static crystal's bands, which is crude at 10²¹ per cm³. Phonon drag and polarons are left out, and whether the crystal can be so doped or so heated isn't calculated."], "caution": "Some of these results are doubtful; see the notes after them.", "values": {"seebeck_coefficient_microvolt_per_K": null}, "structure": {"cell": {"a": 5.401, "b": 3.327, "c": 12.148}, "sites": [["Ta", "4c", 0.0136, 0.25, 0.1702], ["Ni", "4c", 0.0207, 0.25, 0.414], ["P", "4c", 0.1397, 0.25, 0.6904], ["P", "4c", 0.1934, 0.25, 0.9642]], "relaxed_in": "r²SCAN", "starting_structure": "a calculated one from the Materials Project"}, "ground_state": {"method": "r²SCAN", "program": "dft", "energy_above_hull_meV_per_atom": 8, "magnetic_order": "none"}, "notes_on_the_results": {"notes": ["The interpolation misses further points near the edges by about 13 meV, which is more than our check allows. So the figures are only a guide, and aren't counted as this crystal's values.", "The bands are r²SCAN's, corrected by a fit to HSE06's own levels at 63 k-points. Near the edges the fit misses a point that is left out of it by about 16 meV, on average.", "The bands have an overlap of 0.83 eV, against an overlap of 0.65 eV in r²SCAN with spin–orbit coupling. A narrow gap or an overlap can change much with the method, and these results with it. HSE06 was made self-consistent on a thin k-mesh, which can widen a narrow gap by about 0.05 eV.", "Within 0.3 eV of their bottom, the conduction bands have minima at a point near k = (0.5, 0.32, 0.5) (2 valleys, shared by 2 bands). Here k is in the reciprocal axes of the conventional cell. Valleys with a barrier of under 15 meV between them count as one.", "If the real crystal has a gap, even HSE06 may leave it too narrow or closed, since the structure was relaxed without one, which can move the bonds that set it.", "The undoped crystal's own electrons and holes change the coefficient by 10 μV/K or more up to 10²¹ per cm³ at 300 K, up to 10²¹ at 600 K and up to 10²¹ at 900 K, and the second set's often at heavier doping and lower temperature too. Those values, of which some even have their sign reversed, hang on the overlap, and on giving electrons and holes the same relaxation time.", "The undoped values hang on the overlap, and the coefficient above all on the assumption that electrons and holes have the same relaxation time. At 300 and 600 K the two sets disagree even in its sign, so the bands alone don't settle it.", "No doping that was calculated gives the coefficient the carriers' own sign, so they have no power factor."]}, "run_times": {"this_property": ["r²SCAN+SOC single point with band energies, 13 runs (16 atoms, 264 k-points): from 32 s (bands at 32 k-points) to 70 s (bands at 84 k-points) on 16 vCPUs (AMD EPYC), summing to 11 min.", "Gaussian-process model of a hybrid's correction to the bands, 5 runs: 2 to 3 s each on 4 vCPUs, summing to 13 s.", "HSE06+SOC single point with band energies, 5 runs (16 atoms, 20 k-points, light settings): from 11 min (bands at 9 k-points) to 17 min (bands at 12 k-points) on 16 vCPUs (AMD EPYC), summing to 70 min.", "BoltzTraP2, band interpolation and Boltzmann transport (16 atoms, 16 bands, 734 irreducible k-points): 21 s on 4 vCPUs (Intel Xeon).", "BoltzTraP2, band interpolation and search for valleys (16 atoms, 16 bands, 734 irreducible k-points): 15 s on 4 vCPUs (Intel Xeon).", "Together these used 22 vCPU-hours."]}}